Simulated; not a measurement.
{"title": "W dissolved in PtAl₂", "series": ["Guests in PtAl₂, on the Al site", "Guests in PtAl₂, on the Pt site", "W in intermetallic compounds, on a host atom's site"], "method": "Plane-wave PAW DFT in our DFT code, in a neutral periodic cell of the ideal crystal, of fixed size, at 0 K, with no zero-point energy or spin–orbit coupling. The learned potential PET-OMat-S 1.0 proposed starting structures, and gives none of the values. r²SCAN relaxed them with quicker settings: a 2×2×2 k-mesh, a smearing of 0.2 eV, coarser grids, larger cores for a host's late metals, and plane waves that fade out around 390 eV. r²SCAN's energies are single points at those structures, on a 6×6×6 mesh (interpolated from a coarser one) with that cutoff at 570 eV and a search for lower electronic and magnetic states, and are extrapolated from a smearing of 0.1 eV to none. PBEsol, RPBE and optB86b-vdW gave single points on the coarse mesh, with spin only where r²SCAN has moments and with those structures stretched to each one's own lattice, and take r²SCAN's correction for the mesh.", "definitions": "A solution energy is that of putting one guest atom in the crystal, and is positive where that costs energy. The guest comes from body-centred cubic W. A removed host atom goes to a reservoir at either of two limits. Each is where the host meets that pure element (face-centred cubic Pt; face-centred cubic Al) or, if that comes first, where the other element's vacancies cost nothing. Each method has its own limits, which are named as in r²SCAN. These are outer bounds, which ignore antisites, the host's other compounds and any that the guest would form. A relaxation volume is by how much the defect would swell a free crystal, from the cell's pressure. The strain energy is roughly what that swelling would take off the solution energy, and hasn't been taken off. A route's highest saddle includes the making of any vacancy, and so is its activation energy in equilibrium, along its easiest direction. Routes and sites that aren't listed aren't compared, and may be lower.", "known_errors": "These solution energies haven't been checked against measurements. In compounds, activation energies were on average 51% off the measured ones, and 9 of 10 were too high. That misses our mark for the values. In tests, a final mesh 1.6 times as dense moved 9 solution energies by 0.03 eV on average (0.9% of their size, and 0.06 eV at most). Cells of twice the size moved 15 solution energies by 0.05 eV on average (1.4% of their size, and 0.19 eV at most). VASP in our DFT code's place moved 9 solution energies by 0.01 eV on average (0.3% of their size, and 0.03 eV at most).", "host": {"name": "PtAl₂", "structure": "fluorite", "space_group": "Fm-3m (225)", "r²SCAN lattice constants, Å": [5.906, 5.906, 5.906], "r²SCAN bulk modulus, GPa": 141, "supercell": "96 sites, at least 11.81 Å from their images", "formation energy, eV per atom": {"r²SCAN": -0.97, "PBEsol": -0.87, "RPBE": -0.88, "optB86b-vdW": -0.88}, "r²SCAN mean Bader charges, e": {"Pt": -4.03, "Al": 2.02}, "r²SCAN chemical potentials, in eV from the pure elements'": {"Pt-rich": {"Pt": 0.0, "Al": -1.45}, "Al-rich": {"Pt": -2.9, "Al": 0.0}}}, "sites": {"on the Pt site": {"solution energy, eV": {"against pure Pt": {"r²SCAN": 5.3, "PBEsol": 4.98, "RPBE": 4.78, "optB86b-vdW": 4.82}, "Pt-rich": {"r²SCAN": 5.3, "PBEsol": 4.98, "RPBE": 4.78, "optB86b-vdW": 4.82}, "Al-rich": {"r²SCAN": 2.4, "PBEsol": 2.38, "RPBE": 2.14, "optB86b-vdW": 2.16}}, "agreement": "r²SCAN, PBEsol, RPBE and optB86b-vdW put its value against pure Pt from 4.78 to 5.30 eV, a spread of 10% of r²SCAN's value.", "in r²SCAN": {"guest's nearest atoms' distances, Å": {"Al": [2.59, 2.59, 2.59, 2.59, 2.59, 2.59, 2.59, 2.59]}, "guest's Bader charge, e": -3.88, "guest's Bader volume, Å³": 40.1, "guest's moment, μB": 0.0, "relaxation volume, Å³": 5.0, "those distances in the perfect crystal, Å": {"Al": [2.56, 2.56, 2.56, 2.56, 2.56, 2.56, 2.56, 2.56]}, "guest's distance from the site, Å": 0.02, "largest move of a host atom, Å": 0.05, "strain energy of the fixed cell, eV": 0.01, "atoms around the guest (x y z from it, Å)": "Al 1.49 -1.50 -1.48; Al 1.49 1.51 -1.48; Al -1.51 -1.50 -1.48; Al -1.51 1.50 -1.47; Al 1.48 -1.49 1.51; Al 1.48 1.49 1.51; Al -1.50 -1.48 1.51; Al -1.50 1.49 1.50"}}, "on the Al site": {"solution energy, eV": {"against pure Al": {"r²SCAN": 2.74, "PBEsol": 2.69, "RPBE": 2.58, "optB86b-vdW": 2.72}, "Pt-rich": {"r²SCAN": 1.29, "PBEsol": 1.39, "RPBE": 1.26, "optB86b-vdW": 1.39}, "Al-rich": {"r²SCAN": 2.74, "PBEsol": 2.69, "RPBE": 2.58, "optB86b-vdW": 2.72}}, "agreement": "r²SCAN, PBEsol, RPBE and optB86b-vdW put its value against pure Al from 2.58 to 2.74 eV, a spread of 6% of r²SCAN's value.", "in r²SCAN": {"guest's nearest atoms' distances, Å": {"Pt": [2.54, 2.54, 2.54, 2.54], "Al": [2.97, 2.97, 2.97, 2.97, 2.97, 2.97]}, "guest's Bader charge, e": 0.91, "guest's Bader volume, Å³": 17.2, "guest's moment, μB": 0.0, "relaxation volume, Å³": 2.5, "those distances in the perfect crystal, Å": {"Pt": [2.56, 2.56, 2.56, 2.56], "Al": [2.95, 2.95, 2.95, 2.95, 2.95, 2.95]}, "guest's distance from the site, Å": 0.0, "largest move of a host atom, Å": 0.02, "strain energy of the fixed cell, eV": 0.0, "atoms around the guest (x y z from it, Å)": "Pt 1.47 -1.47 -1.47; Pt 1.47 1.47 1.47; Pt -1.47 -1.47 1.47; Pt -1.47 1.47 -1.47; Al 0.00 0.00 -2.97; Al 0.00 -2.97 0.00; Al 2.97 0.00 0.00; Al -2.97 0.00 0.00; Al 0.00 2.97 0.00; Al 0.00 0.00 2.97"}}}, "compared": {"Pt-rich": {"lowest of these sites": {"r²SCAN": "Al site", "PBEsol": "Al site", "RPBE": "Al site", "optB86b-vdW": "Al site"}, "each route's highest saddle over the guest on its lowest site, eV": {"by Al vacancies": {"r²SCAN": 2.69, "PBEsol": 2.8, "RPBE": 2.33, "optB86b-vdW": 2.55}}}, "Al-rich": {"lowest of these sites": {"r²SCAN": "Pt site", "PBEsol": "Pt site", "RPBE": "Pt site", "optB86b-vdW": "Pt site"}, "each route's highest saddle over the guest on its lowest site, eV": {"by Al vacancies": {"r²SCAN": 4.49, "PBEsol": 4.4, "RPBE": 4.09, "optB86b-vdW": 4.43}}}}, "run_times": ["r²SCAN relaxation of the perfect supercell, in our DFT code (96 atoms): 54 s on 16 vCPUs (Intel Xeon).", "r²SCAN single points at the full cutoff, on the fine mesh with a search for lower electronic states, and on the coarse mesh, in our DFT code, 3 runs (96 atoms): 28 to 32 s each on one H100.", "single points in PBEsol, RPBE, optB86b-vdW, in our DFT code, 3 runs (96 atoms): 12 to 13 s each on one H100.", "relaxations of a reference crystal or molecule in each functional, in our DFT code, 8 runs (1 to 3 atoms): 6 to 15 s each on 8 vCPUs (AMD EPYC).", "a search for single sites' forms with the learned potential PET-OMat-S 1.0, which only proposes structures, 2 runs (96 atoms): 52 to 54 s each on 4 vCPUs (AMD EPYC, Intel Xeon).", "r²SCAN relaxations of one site, in our DFT code, 2 runs (96 atoms): 84 to 100 s each on 8 vCPUs (AMD EPYC 9755)."]}